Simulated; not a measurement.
{"formula": "La3Al4Si4", "space_group": "Immm", "property": "Bader charges", "method": {"name": "r²SCAN, with Bader's analysis of the density", "program": "our DFT code", "known_error": "In our tests on over 100 crystals, our DFT code's and VASP's mean charges of an element differed by 0.01 e in the median, and by about 0.3 e at most, in perchlorates, where our DFT code's match a calculation with all the electrons."}, "notes": ["Sites are numbered by element in the order of the structure's list, and are given only where an element's atoms differ by 0.05 e or more.", "A Bader charge is not an oxidation state: in a salt it's usually smaller, and in an alloy it also counts how the atoms share the space.", "Our own script averages the atoms' charges, and gives any maximum of the density on a bond between two like atoms of a non-metal or metalloid to those atoms.", "Electrons between the atoms, as in an electride, count as an atom's unless the density has a maximum there."], "structure": {"cell": {"a": 4.203, "b": 4.38, "c": 25.55}, "sites": [["La", "2a", 0, 0, 0], ["La", "4j", 0.5, 0, 0.143], ["Al", "4i", 0, 0, 0.2492], ["Al", "4j", 0.5, 0, 0.4045], ["Si", "4i", 0, 0, 0.453], ["Si", "4j", 0.5, 0, 0.306]], "relaxed_in": "r²SCAN", "starting_structure": "a calculated one from the Alexandria database"}, "values": {"mean_charges_e": {"La": 1.33, "Al": 1.19, "Si": -2.18}, "charges_of_unlike_sites_e": {"La1": 1.37, "La2": 1.31, "Al1": 1.46, "Al2": 0.91, "Si1": -1.83, "Si2": -2.54}, "mean_basin_volumes_Å3": {"La": 23.3, "Al": 11.9, "Si": 29.4}}, "ground_state": {"method": "r²SCAN", "program": "our DFT code", "energy_above_hull_meV_per_atom": 68, "magnetic_order": "none"}, "notes_on_the_results": {"notes": ["The remaining notes are on the crystal's structure and ground state.", "The crystal's relaxation began in space group C2/m with 11 atoms in the primitive cell, and ended within 0.03 Å of the higher symmetry of space group Immm."]}, "run_times": {"this_property": ["Our DFT code, r²SCAN single point with Bader charges (11 atoms, 400 k-points): 17 s on 16 vCPUs (AMD EPYC)."]}}